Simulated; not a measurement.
{"formula": "La6RhIrIn2", "space_group": "R-3", "property": "electric field gradients and quadrupole couplings", "method": {"name": "r²SCAN", "program": "dft", "known_error": "These runs use's own PAW data, which differ from the ground state's."}, "notes": ["The gradients are for atoms at rest. Vzz is the tensor's principal value of largest size. A coupling is the size of eQVzz/h, for the isotope's tabulated quadrupole moment Q (Stone, IAEA, INDC(NDS)-0833, 2021).", "Spin–orbit coupling is left out, which can move the gradients at and beside Ir and In. In our tests it moved some heavy elements' by next to nothing, and Bi's in Bi₂Se₃ by over half."], "caution": "Some of these results are doubtful; see the notes after them.", "values": {"sites": {"La": {"Vzz_1e21_V_per_m2": -4.78, "asymmetry": 0.59, "isotope": "139La", "quadrupole_coupling_size_MHz": 23.8, "highest_NQR_line_MHz": 4.92}, "Rh": {"Vzz_1e21_V_per_m2": 1.41, "asymmetry": 0.0}, "Ir": {"Vzz_1e21_V_per_m2": 6.11, "asymmetry": 0.0, "Vzz_axis": "along c", "isotope": "191Ir", "quadrupole_coupling_size_MHz": 121, "highest_NQR_line_MHz": 60.3}, "In": {"Vzz_1e21_V_per_m2": -1.54, "asymmetry": 0.0, "isotope": "115In", "quadrupole_coupling_size_MHz": 28.7, "highest_NQR_line_MHz": 4.78}}}, "structure": {"cell": {"a": 7.944, "c": 18.277}, "sites": [["La", "18f", 0.0003, 0.4191, 0.2502], ["Rh", "3a", 0, 0, 0], ["Ir", "3b", 0, 0, 0.5], ["In", "6c", 0, 0, 0.2498]], "relaxed_in": "r²SCAN", "starting_structure": "a calculated one from the Alexandria database"}, "ground_state": {"method": "r²SCAN", "program": "dft", "energy_above_hull_meV_per_atom": 65, "magnetic_order": "none"}, "notes_on_the_results": {"notes": ["By Löwdin's projections in the DFT code, Ir's d orbitals hold 8.07 electrons, and dxy + dx²−y² − (dxz + dyz)/2 − dz² is −0.04, with z along the axis of Vzz. These counts move charge from anions to cations, so they compare only between sites with like neighbours, and to about 0.03 electron. A positive imbalance makes Vzz more positive, but uneven p orbitals, which aren't counted, often outweigh it.", "The gradient at Ir is less sure than the known error says.", "At La, Rh and In, a coarser mesh of k-points may change the gradient by up to a quarter, or by 0.04 × 10²¹ V/m² where it is small."]}, "run_times": {"this_property": ["r²SCAN single point with electric field gradients (10 atoms, 11×11×11 k-mesh): 34 s on 16 vCPUs (Intel Xeon).", "r²SCAN single point with electric field gradients on a coarser k-mesh as a check (10 atoms, 640 k-points): 1.8 min on 4 vCPUs (Intel Xeon).", "r²SCAN single point (10 atoms, 324 k-points): 18 s on 16 vCPUs (AMD EPYC).", "Together these used 21 vCPU-minutes."]}}